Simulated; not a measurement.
{"formula": "La3CuGeSe7", "space_group": "P6_3", "property": "refractive index and optical absorption", "method": {"name": "r²SCAN+rVV10 by independent particles, moved to HSE06's gap, without excitons, local fields, phonons or spin–orbit coupling", "program": "dft", "known_error": "In our tests on 54 crystals with direct gaps over 1.2 eV, it missed the refractive index measured below the gap by 3% on average, while Abbe numbers were about a quarter too high, and absorption near the edge was often only half the measured."}, "notes": ["r²SCAN+rVV10 misplaces the f levels of La, so the transitions from or to them are unreliable.", "The onsets share the error of HSE06's gap. In our tests on 80 compounds of Cu or Ag, HSE06 missed the measured gap by 0.35 eV on average, and was usually too narrow.", "Coordinates of k are in the reciprocal axes of the conventional cell.", "The remaining notes are on the crystal's structure and ground state.", "r²SCAN+rVV10 puts Cu's and Ag's filled d levels too high, so such a compound's gap is typically 0.6 to 1.1 eV too narrow, and can close."], "caution": "Some of these results are doubtful; see the notes after them.", "values": {"refractive_index_at_long_wavelengths": 2.75, "electronic_permittivity": 7.56, "refractive_index_at_589_nm": 3.02, "refractive_index_at_589_nm_by_polarisation": {"across c": 3.05, "along c": 2.95}, "birefringence_at_long_wavelengths": 0.067, "birefringence_at_589_nm": 0.1, "abbe_number": null, "onset_of_direct_absorption_at_1_per_μm_eV": 2.51, "onset_above_band_gap_eV": 0.36, "onset_of_direct_absorption_at_10_per_μm_eV": 2.94, "direct_absorption_at_589_nm_per_μm": 0, "efficiency_of_an_ideal_solar_cell_0.5_μm_thick_by_direct_absorption_percent": 11.0}, "structure": {"cell": {"a": 10.718, "c": 6.154}, "sites": [["La", "6c", 0.1306, 0.3562, 0], ["Cu", "2a", 0, 0, 0.0274], ["Ge", "2b", "1/3", "2/3", 0.4147], ["Se", "2b", "1/3", "2/3", 0.7924], ["Se", "6c", 0.0926, 0.2524, 0.5165], ["Se", "6c", 0.1006, 0.5797, 0.2644]], "relaxed_in": "r²SCAN+rVV10", "starting_structure": "a measured one from the Crystallography Open Database"}, "ground_state": {"method": "r²SCAN+rVV10", "program": "dft", "energy_above_hull_meV_per_atom": 0, "magnetic_order": "none"}, "notes_on_the_results": {"notes": ["Every transition is moved up by 0.65 eV, which makes the least direct gap 2.21 eV, as in HSE06. The band gap in HSE06 is 2.15 eV, and without phonons nothing is absorbed between the two.", "The transition across r²SCAN+rVV10's least direct gap, at a point near k = (0, 0, 0.32), is forbidden or nearly so: its Kane energy 2|p|²/m is under 0.01 eV. The first transition at that point whose mean Kane energy is 1 eV or more lies 1.48 eV higher.", "Some polarisation reaches 1 per μm at 2.46 eV, and at 2.69 eV all of them do, a spread of 0.22 eV. By axis, it is first reached at 2.46 eV across c and 2.69 eV along c.", "Up to 9 eV, the mean ε₂, smoothed, has peaks of 9.4 at 3.9 eV and 11 at 6.3 eV.", "The mean index rises by 0.3273 from 656 to 486 nm, for an Abbe number of 6.2, which doesn't count, since the crystal absorbs at or near those wavelengths.", "Sunlight (AM1.5G) offers 11.6 mA/cm² above the band gap of 2.15 eV, of which a film 500 nm thick on a mirror, with no reflection at its front, absorbs 6.5 by direct transitions. With only the radiative loss of a perfect absorber with that gap, a film's efficiency would be 11.0%.", "Spin–orbit coupling, which is left out, narrows the band gap by 0.08 eV, and may move the onsets by as much."]}, "run_times": {"this_property": ["HSE06 single point with band energies (24 atoms, 36 k-points, bands at 6 k-points): 85 s on 32 vCPUs (AMD EPYC).", "r²SCAN+rVV10 single point with independent-particle optics, 2 runs (24 atoms, 45 k-points): 48 s (1 k-point for the optics, 114 empty bands) and 16 min (183 empty bands) on 16 vCPUs (AMD EPYC).", "Together these used 5.2 vCPU-hours."]}}